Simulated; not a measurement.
{"formula": "ZrCl4", "space_group": "Pca2_1", "property": "refractive index and optical absorption", "method": {"name": "r²SCAN+rVV10 by independent particles, moved to HSE06's gap, without excitons, local fields, phonons or spin–orbit coupling", "program": "dft", "known_error": "In our tests on 54 crystals with direct gaps over 1.2 eV, it missed the refractive index measured below the gap by 3% on average, while Abbe numbers were about a quarter too high, and absorption near the edge was often only half the measured."}, "notes": ["Local fields would lower the index and the absorption most for light polarised perpendicular to its chains.", "The onsets rest on HSE06's gap, which is too narrow in such halides, and leave out excitons, which lower a real edge and so take back part of that error. In our tests on five, that gap lay from 1.5 eV under the measured edge of absorption to 0.3 above it.", "Coordinates of k are in the reciprocal axes of the conventional cell.", "The remaining notes are on the crystal's structure and ground state.", "The gap of a halide in r²SCAN+rVV10 is typically 25 to 35% too narrow, by our tests."], "structure": {"cell": {"a": 6.217, "b": 7.328, "c": 11.905}, "sites": [["Zr", "4a", 0.0782, 0.1671, 0], ["Cl", "4a", 0.0751, 0.6332, 0.3711], ["Cl", "4a", 0.0915, 0.111, 0.3852], ["Cl", "4a", 0.226, 0.3711, 0.128], ["Cl", "4a", 0.2494, 0.8918, 0.6164]], "relaxed_in": "r²SCAN+rVV10", "starting_structure": "a calculated one from the Open Quantum Materials Database"}, "values": {"refractive_index_at_long_wavelengths": 1.91, "electronic_permittivity": 3.63, "refractive_index_at_589_nm": 1.96, "refractive_index_at_589_nm_by_polarisation": {"along a": 1.95, "along b": 1.94, "along c": 1.98}, "birefringence_at_long_wavelengths": 0.032, "birefringence_at_589_nm": 0.037, "abbe_number": 24, "onset_of_direct_absorption_at_1_per_μm_eV": 4.88, "onset_above_band_gap_eV": 0.03, "onset_of_direct_absorption_at_10_per_μm_eV": 5.04, "direct_absorption_at_589_nm_per_μm": 0, "efficiency_of_an_ideal_solar_cell_0.5_μm_thick_by_direct_absorption_percent": 0.0}, "ground_state": {"method": "r²SCAN+rVV10", "program": "dft", "energy_above_hull_meV_per_atom": 0, "magnetic_order": "none"}, "notes_on_the_results": {"notes": ["Every transition is moved up by 0.87 eV, which makes the least direct gap 4.85 eV, as in HSE06. That is also its band gap.", "The transition across r²SCAN+rVV10's least direct gap, at a point near k = (0.44, 0, 0), is weak: its Kane energy 2|p|²/m is 0.20 eV, as a mean over polarisations (0.01 along a, 0.22 along b and 0.37 along c). Several states lie at each end, and the Kane energy is summed over those at one end. The first transition at that point whose mean Kane energy is 1 eV or more lies 0.55 eV higher.", "Some polarisation reaches 1 per μm at 4.86 eV, and at 4.95 eV all of them do, a spread of 0.09 eV. By axis, it is first reached at 4.95 eV along a, 4.87 eV along b and 4.86 eV along c.", "Up to 12 eV, the mean ε₂, smoothed, has peaks of 5.9 at 5.9 eV and 4.8 at 8.5 eV."]}, "run_times": {"this_property": ["HSE06 single point with band energies (20 atoms, 12 k-points, bands at 8 k-points): 51 s on 16 vCPUs (AMD EPYC).", "r²SCAN+rVV10 single point with independent-particle optics, 2 runs (20 atoms, 36 k-points): 67 s (1 k-point for the optics, 68 empty bands) and 11 min (117 empty bands) on 4 vCPUs (AMD EPYC).", "Together these used 62 vCPU-minutes."]}}